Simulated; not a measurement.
{"series": "Capture at the (+1/0) level of Zr_Ga in β-Ga₂O₃, alone and with a neighbouring defect", "what_changes": "the neighbour", "about": "These values are gathered from the members' own records, and the series may have further members that aren't given here. A pair of members is compared in the methods that have both. The methods disagree on it if two put it in opposite orders, each by more than any stated margin, and it's otherwise too close to tell if one is within that margin. Signs are counted likewise. A percentage is null where the mean size is within the margin. Agreement between methods doesn't show that they're right.", "quantities": [{"quantity": "the level above the valence band, in eV", "methods_and_checks": ["DFT, in supercells of 120 to 224 sites, with the screened hybrid HSE06, r²SCAN with 1/ε∞ of exact exchange (DD-r²SCAN), the middle-range hybrid HISS and plain r²SCAN. Each has its own band edges and its own curves, along the line between the two charges' minima. A small v is a vacancy. HSE06's levels passed their lab check, missing 55 measured ones, mostly in Si, Ge and GaN, by 0.13 eV on average (10% of the gap), while HISS's and r²SCAN's failed it. HSE06's differences within a host missed by 0.14 eV, nearly their own mean size, its only three in oxides were about 0.4 eV too shallow, and no gate oxide or silicon nitride was checked."], "members": [{"member": "Zr_Ga–v_O", "note": "It lies on site 2 of Ga's 2 kinds (6 O at a mean 2.00 Å in the crystal) and site 3 of O's 3 kinds (3 Ga at a mean 1.87 Å in the crystal). Its own record has further notes. It's outside the gap in r²SCAN.", "HSE06": 4.09, "DD-r²SCAN": 4.79, "HISS": 4.81, "r²SCAN": 3.12}, {"member": "Li_Ga–Zr_Ga", "note": "It lies on site 1 of Ga's 2 kinds (4 O at a mean 1.84 Å in the crystal) and site 2 of Ga's 2 kinds (6 O at a mean 2.00 Å in the crystal). Its own record has further notes.", "HSE06": 0.9, "DD-r²SCAN": 1.69, "HISS": 1.52}, {"member": "Be_Ga–Zr_Ga", "note": "It lies on site 1 of Ga's 2 kinds (4 O at a mean 1.84 Å in the crystal) and site 2 of Ga's 2 kinds (6 O at a mean 2.00 Å in the crystal). It's outside the gap in r²SCAN.", "HSE06": 0.67, "DD-r²SCAN": 1.45, "HISS": 1.26, "r²SCAN": -0.01}, {"member": "Zr_Ga–O_i", "note": "It lies on site 2 of Ga's 2 kinds (6 O at a mean 2.00 Å in the crystal). 0 is never the stable charge. Its own record has further notes.", "HSE06": 2.63, "DD-r²SCAN": 3.2, "HISS": 3.31, "r²SCAN": 1.57}, {"member": "Ca_Ga–Zr_Ga", "note": "It lies on site 2 of Ga's 2 kinds (6 O at a mean 2.00 Å in the crystal) and site 2 of Ga's 2 kinds (6 O at a mean 2.00 Å in the crystal). It's outside the gap in r²SCAN.", "HSE06": 0.49, "DD-r²SCAN": 1.27, "r²SCAN": -0.09}, {"member": "Fe_Ga–Zr_Ga", "note": "It lies on site 2 of Ga's 2 kinds (6 O at a mean 2.00 Å in the crystal) and site 2 of Ga's 2 kinds (6 O at a mean 2.00 Å in the crystal).", "HSE06": 3.18, "DD-r²SCAN": 3.99, "HISS": 3.51, "r²SCAN": 2.56}, {"member": "Zn_Ga–Zr_Ga", "note": "It lies on site 1 of Ga's 2 kinds (4 O at a mean 1.84 Å in the crystal) and site 2 of Ga's 2 kinds (6 O at a mean 2.00 Å in the crystal). Its own record has further notes.", "DD-r²SCAN": 1.39, "HISS": 1.19, "r²SCAN": 0.01}]}, {"quantity": "the mean of the two charges' relaxation energies, in eV", "methods_and_checks": ["DFT, in supercells of 120 to 224 sites, with the screened hybrid HSE06, r²SCAN with 1/ε∞ of exact exchange (DD-r²SCAN), the middle-range hybrid HISS and plain r²SCAN. Each has its own band edges and its own curves, along the line between the two charges' minima. A small v is a vacancy. These missed their lab check: 20 in HSE06, mostly in GaN, were too large by 0.17 eV on average (53% of their mean), as an offset and not a factor, though changes within a host were good to 28%."], "members": [{"member": "Zr_Ga–v_O", "note": "It lies on site 2 of Ga's 2 kinds (6 O at a mean 2.00 Å in the crystal) and site 3 of O's 3 kinds (3 Ga at a mean 1.87 Å in the crystal). Its own record has further notes. HSE06's, DD-r²SCAN's, HISS's and r²SCAN's rest on an extended curve.", "DD-r²SCAN": 1.37, "HISS": 1.38}, {"member": "Li_Ga–Zr_Ga", "note": "It lies on site 1 of Ga's 2 kinds (4 O at a mean 1.84 Å in the crystal) and site 2 of Ga's 2 kinds (6 O at a mean 2.00 Å in the crystal). Its own record has further notes. r²SCAN's rests on an extended curve.", "HSE06": 1.25, "DD-r²SCAN": 1.41, "HISS": 1.47, "r²SCAN": 0.85}, {"member": "Be_Ga–Zr_Ga", "note": "It lies on site 1 of Ga's 2 kinds (4 O at a mean 1.84 Å in the crystal) and site 2 of Ga's 2 kinds (6 O at a mean 2.00 Å in the crystal). HSE06's and r²SCAN's rest on an extended curve.", "HSE06": 1.27, "DD-r²SCAN": 1.45, "HISS": 1.53}, {"member": "Zr_Ga–O_i", "note": "It lies on site 2 of Ga's 2 kinds (6 O at a mean 2.00 Å in the crystal). 0 is never the stable charge. Its own record has further notes. HSE06's, DD-r²SCAN's, HISS's and r²SCAN's rest on an extended curve.", "HSE06": 3.07, "DD-r²SCAN": 3.44, "HISS": 3.74}, {"member": "Ca_Ga–Zr_Ga", "note": "It lies on site 2 of Ga's 2 kinds (6 O at a mean 2.00 Å in the crystal) and site 2 of Ga's 2 kinds (6 O at a mean 2.00 Å in the crystal). HSE06's and r²SCAN's rest on an extended curve.", "HSE06": 1.13, "DD-r²SCAN": 1.34, "HISS": 1.43, "r²SCAN": 0.39}, {"member": "Fe_Ga–Zr_Ga", "note": "It lies on site 2 of Ga's 2 kinds (6 O at a mean 2.00 Å in the crystal) and site 2 of Ga's 2 kinds (6 O at a mean 2.00 Å in the crystal). r²SCAN's rests on an extended curve.", "HSE06": 1.02, "DD-r²SCAN": 1.09, "r²SCAN": 0.89}, {"member": "Zn_Ga–Zr_Ga", "note": "It lies on site 1 of Ga's 2 kinds (4 O at a mean 1.84 Å in the crystal) and site 2 of Ga's 2 kinds (6 O at a mean 2.00 Å in the crystal). Its own record has further notes. HSE06's and r²SCAN's rest on an extended curve.", "HSE06": 1.19, "DD-r²SCAN": 1.31, "HISS": 1.38}]}, {"quantity": "the classical barrier to capturing an electron, in eV, where the level is in the gap and the curves give one under 2.5", "methods_and_checks": ["DFT, in supercells of 120 to 224 sites, with the screened hybrid HSE06, r²SCAN with 1/ε∞ of exact exchange (DD-r²SCAN), the middle-range hybrid HISS and plain r²SCAN. Each has its own band edges and its own curves, along the line between the two charges' minima. A small v is a vacancy. These missed their lab check: half of 16 in HSE06 were 0.12 to 2.3 eV where the measured activation energy is under 0.09, so a high one doesn't show that the real capture is slow."], "members": [{"member": "Zr_Ga–v_O", "note": "It lies on site 2 of Ga's 2 kinds (6 O at a mean 2.00 Å in the crystal) and site 3 of O's 3 kinds (3 Ga at a mean 1.87 Å in the crystal). Its own record has further notes.", "DD-r²SCAN": 0.08}, {"member": "Li_Ga–Zr_Ga", "note": "It lies on site 1 of Ga's 2 kinds (4 O at a mean 1.84 Å in the crystal) and site 2 of Ga's 2 kinds (6 O at a mean 2.00 Å in the crystal). Its own record has further notes. HSE06's is 0.6 to 1.0, by where the extension begins. DD-r²SCAN's, HISS's and r²SCAN's rest on an extended curve. In HSE06 the range of the electron's barrier includes an extension from a point at which two orbitals seem to mix, which tends to be too high."}, {"member": "Be_Ga–Zr_Ga", "note": "It lies on site 1 of Ga's 2 kinds (4 O at a mean 1.84 Å in the crystal) and site 2 of Ga's 2 kinds (6 O at a mean 2.00 Å in the crystal)."}, {"member": "Zr_Ga–O_i", "note": "It lies on site 2 of Ga's 2 kinds (6 O at a mean 2.00 Å in the crystal). 0 is never the stable charge. Its own record has further notes. DD-r²SCAN's rests on an extended curve."}, {"member": "Ca_Ga–Zr_Ga", "note": "It lies on site 2 of Ga's 2 kinds (6 O at a mean 2.00 Å in the crystal) and site 2 of Ga's 2 kinds (6 O at a mean 2.00 Å in the crystal)."}, {"member": "Fe_Ga–Zr_Ga", "note": "It lies on site 2 of Ga's 2 kinds (6 O at a mean 2.00 Å in the crystal) and site 2 of Ga's 2 kinds (6 O at a mean 2.00 Å in the crystal). r²SCAN's rests on an extended curve.", "HSE06": 0.0, "DD-r²SCAN": 0.06, "r²SCAN": 0.05}, {"member": "Zn_Ga–Zr_Ga", "note": "It lies on site 1 of Ga's 2 kinds (4 O at a mean 1.84 Å in the crystal) and site 2 of Ga's 2 kinds (6 O at a mean 2.00 Å in the crystal). Its own record has further notes."}]}, {"quantity": "the classical barrier to capturing a hole, in eV, where the level is in the gap and the curves give one under 2.5", "methods_and_checks": ["DFT, in supercells of 120 to 224 sites, with the screened hybrid HSE06, r²SCAN with 1/ε∞ of exact exchange (DD-r²SCAN), the middle-range hybrid HISS and plain r²SCAN. Each has its own band edges and its own curves, along the line between the two charges' minima. A small v is a vacancy. These missed their lab check: half of 16 in HSE06 were 0.12 to 2.3 eV where the measured activation energy is under 0.09, so a high one doesn't show that the real capture is slow."], "members": [{"member": "Zr_Ga–v_O", "note": "It lies on site 2 of Ga's 2 kinds (6 O at a mean 2.00 Å in the crystal) and site 3 of O's 3 kinds (3 Ga at a mean 1.87 Å in the crystal). Its own record has further notes. HSE06's is over 2.5."}, {"member": "Li_Ga–Zr_Ga", "note": "It lies on site 1 of Ga's 2 kinds (4 O at a mean 1.84 Å in the crystal) and site 2 of Ga's 2 kinds (6 O at a mean 2.00 Å in the crystal). Its own record has further notes. DD-r²SCAN's, HISS's and r²SCAN's rest on an extended curve.", "HSE06": 0.02, "DD-r²SCAN": 0.03, "HISS": 0.0}, {"member": "Be_Ga–Zr_Ga", "note": "It lies on site 1 of Ga's 2 kinds (4 O at a mean 1.84 Å in the crystal) and site 2 of Ga's 2 kinds (6 O at a mean 2.00 Å in the crystal). HSE06's and DD-r²SCAN's rest on an extended curve.", "HSE06": 0.05, "DD-r²SCAN": 0.0, "HISS": 0.01}, {"member": "Zr_Ga–O_i", "note": "It lies on site 2 of Ga's 2 kinds (6 O at a mean 2.00 Å in the crystal). 0 is never the stable charge. Its own record has further notes.", "HSE06": 0.01, "DD-r²SCAN": 0.09, "HISS": 0.04, "r²SCAN": 0.01}, {"member": "Ca_Ga–Zr_Ga", "note": "It lies on site 2 of Ga's 2 kinds (6 O at a mean 2.00 Å in the crystal) and site 2 of Ga's 2 kinds (6 O at a mean 2.00 Å in the crystal). HSE06's and DD-r²SCAN's rest on an extended curve.", "HSE06": 0.07, "DD-r²SCAN": 0.0, "HISS": 0.01}, {"member": "Fe_Ga–Zr_Ga", "note": "It lies on site 2 of Ga's 2 kinds (6 O at a mean 2.00 Å in the crystal) and site 2 of Ga's 2 kinds (6 O at a mean 2.00 Å in the crystal)."}, {"member": "Zn_Ga–Zr_Ga", "note": "It lies on site 1 of Ga's 2 kinds (4 O at a mean 1.84 Å in the crystal) and site 2 of Ga's 2 kinds (6 O at a mean 2.00 Å in the crystal). Its own record has further notes. HSE06's, DD-r²SCAN's and r²SCAN's rest on an extended curve.", "HSE06": 0.04, "DD-r²SCAN": 0.01, "HISS": 0.0}]}]}